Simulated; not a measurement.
{"formula": "RbAlSe2", "space_group": "Fddd", "property": "effective masses", "method": {"name": "r²SCAN+rVV10 without spin–orbit coupling or phonons, as the bare bands' conductivity masses, averaged over each edge's carriers at 300 K", "program": "The DFT code and BoltzTraP2 26.3.1", "known_error": "In our tests against HSE06 with spin–orbit coupling, r²SCAN's mean masses were 8% off for the electrons of 12 semiconductors and 13% off for the holes of nine, which were mostly too light."}, "notes": ["A carrier's mass is the harmonic mean over directions.", "The distance to the next band is the least at one k-point, among the states within 0.1 eV of the edge.", "The remaining notes are on the crystal's structure and ground state.", "The gap in r²SCAN+rVV10 is typically 20 to 30% too narrow, by our tests."], "values": {"electron_mass_mₑ": 0.29, "electron_masses_by_direction_mₑ": {"along a": 0.26, "along b": 0.3, "along c": 0.32}, "electron_density_of_states_mass_mₑ": 0.29, "effective_density_of_conduction_states_at_300_K_per_cm3": 3.8e+18, "conduction_bottom_at": "Γ", "distance_to_the_next_conduction_band_eV": 0.74, "hole_mass_mₑ": 1.4, "hole_masses_by_direction_mₑ": {"along a": 0.95, "along b": 0.98, "along c": 8.8}, "hole_density_of_states_mass_mₑ": 1.7, "effective_density_of_valence_states_at_300_K_per_cm3": 5.6e+19, "valence_top_at": "Γ", "distance_to_the_next_valence_band_eV": 0.0}, "structure": {"origin_choice": 2, "cell": {"a": 5.961, "b": 13.725, "c": 24.114}, "sites": [["Rb", "16g", 0.125, 0.125, 0.3049], ["Al", "8a", 0.125, 0.125, 0.125], ["Al", "8b", 0.125, 0.125, 0.625], ["Se", "32h", 0.1238, 0.2783, 0.4294]], "relaxed_in": "r²SCAN+rVV10", "starting_structure": "a calculated one from the Open Quantum Materials Database"}, "ground_state": {"method": "r²SCAN+rVV10", "program": "dft", "energy_above_hull_meV_per_atom": 24, "magnetic_order": "none"}, "notes_on_the_results": {"notes": ["The remaining notes are on the crystal's structure and ground state.", "The crystal lies 24 meV per atom above another structure of this formula, one from Alexandria in space group C2/c."]}, "run_times": {"this_property": ["r²SCAN+rVV10 single point with band energies, 5 runs (16 atoms, 20 k-points): from 10 s (bands at 37 k-points) to 33 s (bands at 320 k-points) on 16 vCPUs, summing to 1.8 min.", "BoltzTraP2, band interpolation and Boltzmann transport (16 atoms, 5 bands, 220 irreducible k-points): 5 s on 4 vCPUs (AMD EPYC).", "Together these used 29 vCPU-minutes."]}}